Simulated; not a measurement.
{"formula": "La2NiPtN", "space_group": "P4/mmm", "property": "Bader charges", "method": {"name": "r²SCAN, with Bader's analysis of the density", "program": "our DFT code", "known_error": "In our tests on over 100 crystals, our DFT code's and VASP's mean charges of an element differed by 0.01 e in the median, and by about 0.3 e at most, in perchlorates, where our DFT code's match a calculation with all the electrons."}, "notes": ["A Bader charge is not an oxidation state: in a salt it's usually smaller, and in an alloy it also counts how the atoms share the space.", "Our own script averages the atoms' charges, and gives any maximum of the density on a bond between two like atoms of a non-metal or metalloid to those atoms.", "Electrons between the atoms, as in an electride, count as an atom's unless the density has a maximum there.", "The values leave out spin–orbit coupling."], "caution": "The crystal's structure or ground state is in some doubt; see the notes after the results.", "structure": {"cell": {"a": 5.183, "c": 3.667}, "sites": [["La", "2e", 0, 0.5, 0.5], ["Ni", "1a", 0, 0, 0], ["Pt", "1c", 0.5, 0.5, 0], ["N", "1b", 0, 0, 0.5]], "relaxed_in": "r²SCAN", "starting_structure": "a calculated one from the Alexandria database"}, "values": {"mean_charges_e": {"La": 1.58, "Ni": 0.03, "Pt": -1.61, "N": -1.57}, "mean_basin_volumes_Å3": {"La": 20.6, "Ni": 15.6, "Pt": 29.7, "N": 12.0}}, "ground_state": {"method": "r²SCAN", "program": "our DFT code", "energy_above_hull_meV_per_atom": 112, "magnetic_order": "ferromagnetic", "kind_of_order_is_decided_in_this_method": false}, "notes_on_the_results": {"notes": ["The remaining notes are on the crystal's structure and ground state.", "The magnetic order is undecided, since the lowest states are too close to rank with confidence. DFT often gives a metal weak moments that the real one lacks, so this one's may not be real."]}, "run_times": {"this_property": ["Our DFT code, r²SCAN single point with Bader charges (5 atoms, 896 k-points, spin-polarised): 76 s on 4 vCPUs (Intel Xeon)."]}}